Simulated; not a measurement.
{"formula": "CsCoScTe3", "space_group": "Cmcm", "property": "refractive index and optical absorption", "method": {"name": "r²SCAN+rVV10 by independent particles, moved to HSE06's gap, without excitons, local fields, phonons or spin–orbit coupling", "program": "dft", "known_error": "We have no test on magnets, and in our tests on 54 other crystals with direct gaps over 1.2 eV, it missed the refractive index measured below the gap by 3% on average."}, "notes": ["HSE06 can open a false gap in a magnetic chalcogenide, pnictide or intermetallic compound of V, Cr, Fe, Co or Ni that is really a metal, or make a real gap far too wide: in one of our tests three times the measured one.", "The onsets share the error of HSE06's gap. In our tests on 44 magnetic insulators of 3d metals, HSE06 missed the measured gap, mostly an edge of absorption, by 0.7 eV on average, and was usually too wide.", "The remaining notes are on the crystal's structure and ground state.", "r²SCAN's large moments can open a gap in a chalcogenide or pnictide of Fe, Co or Ni that is really a metal, as FeSe is, though a real gap may also be over twice as wide.", "r²SCAN+rVV10 can choose the wrong magnetic order, or give one to a crystal that really has none.", "r²SCAN puts the magnetic metals Cr, Fe and Co too low in energy beside many of their compounds, so this crystal's energy above the hull may be too high."], "caution": "Some of these results are doubtful; see the notes after them.", "values": {"refractive_index_at_long_wavelengths": 2.74, "electronic_permittivity": 7.54, "refractive_index_at_589_nm": 3.27, "refractive_index_at_589_nm_by_polarisation": {"along a": 2.98, "along b": 2.7, "along c": 4.13}, "birefringence_at_long_wavelengths": 0.487, "birefringence_at_589_nm": 1.434, "abbe_number": null, "onset_of_direct_absorption_at_1_per_μm_eV": 1.68, "onset_above_band_gap_eV": 0.08, "onset_of_direct_absorption_at_10_per_μm_eV": 2.03, "direct_absorption_at_589_nm_per_μm": 15, "efficiency_of_an_ideal_solar_cell_0.5_μm_thick_by_direct_absorption_percent": 27.4}, "structure": {"cell": {"a": 4.201, "b": 16.836, "c": 11.101}, "sites": [["Cs", "4c", 0, 0.2556, 0.25], ["Co", "4c", 0, 0.5354, 0.25], ["Sc", "4a", 0, 0, 0], ["Te", "4c", 0, 0.9435, 0.25], ["Te", "8f", 0, 0.3831, 0.5539]], "relaxed_in": "r²SCAN+rVV10", "starting_structure": "a calculated one from the Alexandria database"}, "ground_state": {"method": "r²SCAN+rVV10", "program": "dft", "energy_above_hull_meV_per_atom": 27, "magnetic_order": "antiferromagnetic"}, "notes_on_the_results": {"notes": ["Every transition is moved up by 1.04 eV, which makes the least direct gap 1.68 eV, as in HSE06. The band gap in HSE06 is 1.60 eV, and without phonons nothing is absorbed between the two.", "The transition across r²SCAN+rVV10's least direct gap is weak: its Kane energy 2|p|²/m is 0.44 eV, as a mean over polarisations (1.3 along a, 0.00 along b and 0.00 along c). The first transition at that point whose mean Kane energy is 1 eV or more lies 1.28 eV higher.", "Some polarisation reaches 1 per μm at 1.68 eV, and at 2.35 eV all of them do, a spread of 0.67 eV. By axis, it is first reached at 1.68 eV along a, 2.35 eV along b and 1.79 eV along c.", "Up to 9 eV, the mean ε₂, smoothed by 0.1 eV, has peaks of 7.5 at 2.9 eV, 6.0 at 3.8 eV, 6.2 at 5.0 eV and 7.0 at 6.9 eV.", "Light of 589 nm lies above the direct gap, so the index there is the real part of a complex one, which we haven't tested and which can change fast with the wavelength. The mean index rises by 0.0399 from 656 to 486 nm, for an Abbe number of 56.5, which doesn't count, since the crystal absorbs at or near those wavelengths.", "The mean indices, the absorption, its onsets and the efficiency are from n and k averaged over the three principal polarisations, whose permittivities are the eigenvalues of the complex tensor. The electronic permittivity is the mean of those eigenvalues in the static limit, and so needn't be the mean index squared. At 589 nm the three polarisations have indices of 2.70, 2.98 and 4.13, and coefficients 4πk/λ of 0.32, 7.6 and 38 per μm. Where the polarisations differ much, a real film or powder can be far from their mean, depending on its grains' size and orientation.", "Sunlight (AM1.5G) offers 25.6 mA/cm² above the band gap of 1.60 eV, of which a film 500 nm thick on a mirror, with no reflection at its front, absorbs 23.0 by direct transitions. With only the radiative loss of a perfect absorber with that gap, a film's efficiency would be 27.4%. That is as uncertain as the absorption near the edge.", "The shift exceeds the gap that it corrects, so the strength of the absorption near the edge is uncertain. Where that absorption is strong, the index is uncertain too, even at long wavelengths. In a magnet one shift for all transitions is crude, and those within an ion's own shell, which colour many such crystals, are missing. If p, d or f levels of Te form a band edge, spin–orbit coupling mixes them, which can brighten a weak or forbidden transition, though not one that parity forbids, and can shrink the spread between polarisations."]}, "run_times": {"this_property": ["HSE06 single point with band energies (24 atoms, 8 k-points, bands at 8 k-points, spin-polarised): 2.6 min on 32 vCPUs (Intel Xeon).", "r²SCAN+rVV10 single point with independent-particle optics (24 atoms, 60 k-points, 345 bands, k·p interpolation between the k-points, spin-polarised): 6.5 min on 16 vCPUs (Intel Xeon).", "r²SCAN+rVV10 single point with independent-particle optics (24 atoms, 60 k-points, 1 k-point for the optics, 79 empty bands, spin-polarised): 2.7 min on 16 vCPUs (Intel Xeon).", "Together these used 3.8 vCPU-hours."]}}